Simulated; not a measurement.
{"formula": "ScZrFeRh", "space_group": "P4mm", "property": "optical response and colour of a metal", "method": {"name": "r²SCAN", "program": "dft", "known_error": "In our tests on 21 metals, its reflectance near 633 nm missed the measured one by 4 percentage points in the median, but by 19 to 28 in copper, TiN and AuAl₂, and in an earlier test by 38 in VN."}, "notes": ["The spectrum is that of independent particles, without local fields or spin–orbit coupling. The free electrons' damping isn't calculated, but taken as 0.1 eV. The transitions between bands are smeared by 0.1 eV, and their lifetimes, which would smooth peaks and dips, are left out.", "A reflectance is a flat surface's at normal incidence, and the colour is that of its mirror reflection in daylight. They and ε are means over polarisations. The film is free-standing and has that mean ε, and the sunlight is AM1.5G. The sphere is far smaller than the wavelength, and a value for a range is a mean over photon energy. The dip is the lowest clear local minimum from 390 to 750 nm, and its place is only rough.", "These are the figures of the magnetic order that is given, and can change much with that order. The plasma energy and colour can be far off if the moments are false. Its magnetic order, with its orbitals, has less symmetry than the structure, and so adds to any difference between polarisations. Domains, or warmth, would average that part out.", "The lowest plasmon is taken as the first energy at which ε₁ rises through zero with an ε₂ under 2, or under 5 if that zero is sharp. The strongest peak of energy loss can lie far higher. Over 8 eV ε₁ often grazes zero, so the plasmon can be many eV wide, and another zero could have counted. Its energy hasn't been tested against measurement.", "The remaining notes are on the crystal's structure and ground state.", "r²SCAN puts the magnetic metals Cr, Fe and Co too low in energy beside many of their compounds, so one that has been made can seem unstable, most of all where that element is among its competing phases.", "r²SCAN can give a metal moments that are too large, or that the real one lacks, and can choose the wrong order."], "caution": "The crystal's structure or ground state is in some doubt; see the notes after the results.", "values": {"unscreened_plasma_energy_of_free_electrons_eV": 3.43, "polarisation_of_plasmon_and_onset": "none, as they are those of the mean ε", "lowest_plasmon_eV": 12.61, "interband_onset_eV": null, "reflectance_percent": {"450 nm": 47, "550 nm": 50, "633 nm": 54, "650 nm": 55}, "permittivity_at_633_nm": {"ε1": 1.1, "ε2": 22}, "dip_in_reflectance": {"wavelength_nm": 440, "reflectance_percent": 46}, "interband_ε2": {"0.5 eV": 63, "0.75 eV": 47, "1 eV": 34, "1.25 eV": 29, "1.5 eV": 26, "2 eV": 21, "3 eV": 17, "5 eV": 15}, "colour_CIELAB": {"L*": 76, "a*": 2, "b*": 4, "C*": 4}, "sunlight_absorbed_by_an_opaque_piece_percent": 44, "daylight_through_a_10_nm_film_percent": 24, "width_of_hyperbolic_range_eV": null, "absorption_of_a_small_sphere_in_water_um2_per_um3": {"400 to 700 nm": 13, "700 to 1350 nm": 4.9}, "mean_interband_ε2_from_800_to_2500_nm": 38}, "structure": {"cell": {"a": 3.188, "c": 6.469}, "sites": [["Sc", "1a", 0, 0, 0], ["Zr", "1a", 0, 0, 0.4803], ["Fe", "1b", 0.5, 0.5, 0.2518], ["Rh", "1b", 0.5, 0.5, 0.743]], "relaxed_in": "r²SCAN", "starting_structure": "a calculated one from the Alexandria database"}, "ground_state": {"method": "r²SCAN", "program": "dft", "energy_above_hull_meV_per_atom": 120, "magnetic_order": "antiferromagnetic", "kind_of_order_is_decided_in_this_method": false}, "notes_on_the_results": {"notes": ["The free electrons' plasma energy is 3.43 eV (3.4 across c and 3.5 along c). The mean ε₁ first rises through zero at 1.06 eV, but with an ε₂ of 33 that is too damped to count as a plasmon. The lowest zero that is sharp, or has little loss, is the plasmon at 12.61 eV.", "The mean ε₂ of the transitions between bands is already over 1 at 0.3 eV, the lowest energy that is looked at, so no onset is given. A clear window, in which it stays under 1 just above the plasmon, is looked for only where the plasmon lies under 5 eV.", "At 633 nm, by axis, ε is 0.77 + 20i across c and 1.7 + 24i along c. Depending on the polarisation, it reflects 53% across c and 56% along c, a contrast of 3 points.", "The absorption of a small sphere of it in water has no strong, clear peak between 0.5 and 5 eV, but rises to 36 μm² per μm³ by 5 eV. The sphere's plasmon needs ε₁ near −3.5 and a small ε₂.", "From 0.50 eV to 1.54 eV, ε₁ is negative for one polarisation and positive for another, and that is the widest of several such stretches. But to count as hyperbolic it has to be larger in size than ε₂ in both, and no such range is 0.05 eV wide. Within that stretch it comes nearest at 1.11 eV, where ε is −1.8 + 33i across c and 6.8 + 30i along c.", "The order of its spins splits polarisations that the structure makes alike, so its contrast between polarisations and any hyperbolic range may owe something to that order, and aren't given as values.", "The remaining notes are on the crystal's structure and ground state.", "The magnetic order is undecided, since the lowest states are too close to rank with confidence.", "In its magnetic order, a distortion strains the crystal by up to 0.3%, which is averaged out in the structure that is given."]}, "run_times": {"this_property": ["r²SCAN single point with independent-particle optics (8 atoms, 1,728 k-points, 137 bands, k·p interpolation between the k-points, spin-polarised): 4.2 min on 16 vCPUs (AMD EPYC)."]}}